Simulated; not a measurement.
{"formula": "CsRb2TlCl4", "space_group": "P2/m", "property": "band gap", "method": {"name": "HSE06, without phonons or spin–orbit coupling, but for the values that name the coupling", "program": "dft", "known_error": "In our tests on ten halides of Tl or Pb, HSE06 without spin–orbit coupling missed the measured gap by 0.3 eV on average, either way."}, "notes": ["The change that spin–orbit coupling makes to the gap is from HSE06 made self-consistent with it.", "In our tests on five halides of Tl or Pb, HSE06's gap with the coupling was 0.4 to 1.0 eV narrower than the measured one.", "Coordinates of k are in the reciprocal axes of the conventional cell."], "structure": {"cell": {"a": 8.059, "b": 4.658, "c": 8.1, "beta": 109.34}, "sites": [["Cs", "1a", 0, 0, 0], ["Rb", "1f", 0, 0.5, 0.5], ["Rb", "1g", 0.5, 0, 0.5], ["Tl", "1e", 0.5, 0.5, 0], ["Cl", "2m", 0.2591, 0, 0.7478], ["Cl", "2n", 0.2641, 0.5, 0.2594]], "relaxed_in": "r²SCAN+rVV10", "starting_structure": "a calculated one from the Alexandria database"}, "values": {"band_gap_eV": 5.12, "gap_type": "indirect", "valence_top_at": "zone-boundary point k = (0.5, 0.5, 0)", "conduction_bottom_at": "zone-boundary point k = (0.5, 0, 0)", "least_direct_gap_eV": 5.18, "least_direct_gap_at": "zone-boundary point k = (0.5, 0, 0)", "band_gap_with_spin_orbit_eV": 4.87, "least_direct_gap_with_spin_orbit_eV": 4.92}, "ground_state": {"method": "r²SCAN+rVV10", "program": "dft", "energy_above_hull_meV_per_atom": 31, "band_gap_eV": 4.47, "band_gap_with_spin_orbit_eV": 4.2, "magnetic_order": "none"}, "run_times": {"this_property": ["HSE06 single point with band energies, 2 runs (8 atoms): 5 s (12 k-points, bands at 1 k-point) and 13 s (16 k-points, bands at 2 k-points) on 16 vCPUs.", "HSE06+SOC single point with band energies (8 atoms, 12 k-points, bands at 1 k-point): 25 s on 16 vCPUs (Intel Xeon).", "Together these used 11 vCPU-minutes."]}}